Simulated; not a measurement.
{"formula": "SbF5", "space_group": "C2/c", "property": "surface energy and band edges", "of": {"face": "(5 1 0)", "termination": "F (out of 5 F), with 2 F (out of 5 F) at 0.53 Å, 3 F (out of 5 F) at 1.60 Å, 2 Sb at 1.82 Å, 4 F (out of 5 F) at 2.12 Å and 5 F at 3.19 Å beneath it as cut"}, "method": {"name": "r²SCAN+rVV10 on a slab, with HSE06 for the band edges that are marked so", "program": "dft", "known_error": "In our tests on ten faces, ionisation energies were on average 0.4 eV off in HSE06 and 0.8 in r²SCAN, and up to 1.1 and 1.7 too low (MgO), and seven faces' affinities 0.3 and 0.4 eV off on average, and up to 0.9 and 1.2; the surface energy is untested."}, "notes": ["Layers, chains or molecules can stay where the learned potential left them, with forces under the limit, so the outer atoms' moves are unsure.", "The cut isn't flat, but goes round some atoms.", "The cut breaks no bond between nearest neighbours.", "The slab is bare and stoichiometric. A learned potential (PET-OMat) chose its cut and starting positions, from which r²SCAN+rVV10 relaxed it, with its middle held. A reconstruction may have been missed.", "The values leave out spin–orbit coupling.", "The remaining notes are on the crystal's structure and ground state.", "The gap of a halide in r²SCAN+rVV10 is typically 25 to 35% too narrow, by our tests."], "caution": "The crystal's structure or ground state is in some doubt; see the notes after the results.", "structure": {"cell": {"a": 9.496, "b": 4.89, "c": 7.557, "beta": 113.87}, "sites": [["Sb", "4a", 0, 0, 0], ["F", "4e", 0, 0.1543, 0.25], ["F", "8f", 0.0925, 0.314, 0.959], ["F", "8f", 0.1924, 0.1523, 0.6382]], "relaxed_in": "r²SCAN+rVV10", "starting_structure": "a calculated one from the Materials Project", "slab": {"atoms": 132, "thickness_A": 18.0, "surface_cell": {"a": 7.56, "b": 13.12, "gamma": 98.4}}}, "values": {"surface_energy_J_per_m2": 0.16, "ionisation_energy_eV": 10.99, "electron_affinity_eV": 6.2, "ionisation_energy_hse06_eV": 12.22, "electron_affinity_hse06_eV": 5.91, "gap_at_face_eV": 4.79, "tensile_surface_stress_averaged_over_directions_N_per_m": -0.1, "outer_atoms_move_out_from_slab_middle_A": {"F": 0.01}}, "ground_state": {"method": "r²SCAN+rVV10", "program": "dft", "energy_above_hull_meV_per_atom": 0, "magnetic_order": "none"}, "notes_on_the_results": {"notes": ["The remaining notes are on the crystal's structure and ground state.", "The crystal's relaxation moved far from the starting structure."]}, "run_times": {"this_property": ["The learned potential PET-OMat, first guess at the structure, which DFT may not use (12 atoms): 16 s on 4 vCPUs (AMD EPYC).", "The learned potential PET-OMat, screening and relaxations of candidate slabs, 3 runs (at most 128 atoms): from 71 s (1 face) to 12 min (18 faces) on 16 vCPUs, summing to 16 min.", "r²SCAN+rVV10 relaxation in a fixed cell, 6 runs (cell with vacuum): from 16 s (60 atoms, 12 k-points, 2 steps) to 50 s (132 atoms, 6 k-points, 4 steps) on 16 vCPUs, summing to 3.2 min.", "r²SCAN+rVV10 single point, 8 runs (cell with vacuum): from 8 s (36 atoms, 6 k-points) to 54 s (84 atoms, 6 k-points) on 16 vCPUs, summing to 3.0 min.", "r²SCAN+rVV10 single point, 4 runs: from 18 s (12 atoms, 72 k-points) to 42 s (36 atoms, 6 k-points, cell with vacuum) on 4 vCPUs (Intel Xeon), summing to 1.9 min.", "r²SCAN+rVV10 single point with band energies, 3 runs (cell with vacuum): from 22 s (60 atoms, 15 k-points, bands at 22 k-points) to 2.3 min (132 atoms, 6 k-points, bands at 17 k-points) on 16 vCPUs, summing to 3.6 min.", "r²SCAN+rVV10 single point with band energies, 2 runs (12 atoms, bands at 1 k-point): 9 s (30 k-points) and 12 s (60 k-points) on 4 vCPUs (Intel Xeon).", "HSE06 single point with band energies (12 atoms, 30 k-points, bands at 1 k-point): 12 s on 16 vCPUs (AMD EPYC).", "HSE06 single point, 3 runs (cell with vacuum): from 23 s (36 atoms, 6 k-points) to 2.1 min (84 atoms, 2 k-points) on 16 vCPUs, summing to 3.0 min.", "Together these used 7.9 vCPU-hours.", "These runs were for 3 cuts of its faces together."]}}